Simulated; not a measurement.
{"step": "Al(C2H5)2Cl* → Al(C2H5)2* + Cl*", "face": "Al₃Ta(110)", "about": "Part of a network of reactions for the thermal atomic layer deposition of Al3Ta on itself. The slab was cut from the crystal at rev-vdW-DF2's lattice (a = 3.846, c = 8.550 Å), and is 8.1 Å thick, with its lowest 57% of atoms held and Al outermost. In rev-vdW-DF2 it had the lowest surface energy of 23 endings of 9 low-index faces that aren't polar, each in its smallest cell, at chemical potentials midway between those of the film's equilibria with its two neighbouring solids. In rev-vdW-DF2's tests of this slab with Cl, CO and an adatom, a finer k-mesh than the energies' moved an energy of adsorption by up to 0.01 eV (0.7%), a wider cell (where the site was the same) by 0.01 eV (0.6%), and more held layers by 0.04 eV (2.3%), where the percentages are of those energies' mean size.", "method": "Plane-wave PAW DFT in our DFT code. rev-vdW-DF2 made the structures and vibrations, from starts that learned potentials proposed, and r²SCAN+rVV10, optB88-vdW and RPBE are single points on those structures. optB88-vdW is close kin to rev-vdW-DF2, so their agreement shows little, and RPBE has no dispersion, so it binds large fragments too weakly. A star marks what is adsorbed. Each fragment is alone in its cell on a clean face, where a film that grows is crowded and rough. Energies are electronic, with no zero-point energy unless they say so. The slab is Al66Ta18, with its lowest 48 atoms held, in a cell of 1.40 nm² by 25 Å, with a dipole correction. Its k-mesh is 2×2 shifted for structures and 3×3 for energies, which are extrapolated from a Gaussian smearing of 0.2 eV. Each energy had a search for lower electronic states. rev-vdW-DF2's also tested for a magnet, and the other methods have spin only where it found one. Wavenumbers are with the slab held still, so by the reduced mass the stretch of a bond to one of its atoms is too low, by up to about half where that atom is much the lighter. Reactants and products are each at their lowest found, and apart, from runs that aren't among those timed here. Free molecules and solids were relaxed in rev-vdW-DF2 too, in cells and meshes of their own, and each method has one cutoff for them and the slab. Atoms count as bonded within 1.22 times the sum of their covalent radii plus 0.1 Å, and hollows of different stacking aren't told apart.", "search": "The learned potential PET-MAD began 18 scans and 40 guesses with the bonds half made, and refined the lowest, which it also tried at 24 other places. Another learned potential climbed from 32 copies of the lowest tops. DFT tried 2 of the lowest paths, and a lower one may exist. Moves between sites and conformers are taken to be faster than the step. One calculator jumped between all these structures, which is the likely cause of any warning on its trajectory's energy.", "known_errors": ["Against 15 barriers of small molecules on Ru, Rh, Ir and NiAl, derived from measurements (three are those of functionals that match molecular beams, one of them RPBE), the mean absolute error was 0.41 eV (46% of the mean size) in rev-vdW-DF2, 0.50 (55%) in r²SCAN+rVV10, 0.35 (39%) in optB88-vdW and 0.16 (18%) in RPBE. On average rev-vdW-DF2 put the 7 from the gas 0.56 eV (77%) too low, the 5 splittings on the surface 0.29 eV (31%) too low and the 3 recombinations 0.28 eV (22%) too high. In rev-vdW-DF2, 29 differences between them of over 0.2 eV (0.87 on average) were 58% off, and 86% had the right sign. So rev-vdW-DF2 missed our pass mark (0.2 eV and 25%, with differences under 50% off and 85% right in sign). RPBE met it. Trends between faces are barely tested. No measured case had a halogen, a precursor or a large ligand, or was on Mo or a silicide.", "In all 26 whole reactions that were checked against tabulated enthalpies (of metal halides, carbonyls and RuO₄), all four methods put the way from the gaseous precursor to the film too far uphill, by a mean 1.6 to 1.9 eV a molecule (47% to 57% of the mean size). Their spread doesn't show this error, and how it's shared among the steps is unknown.", "A random 162 steps were searched again on PET-MAD alone, about three times as hard and from another seed. In rev-vdW-DF2 its top was over 0.1 eV lower (about 14% of a typical barrier) in 24, and that much higher in 11. Only 10 of the lower ones were converged saddles that lead to the products, and those were at most 0.5 eV lower.", "As a test of the program alone, VASP made r²SCAN+rVV10 single points on the same structures for 1099 steps of smaller fragments without spin. Its barriers differed from our DFT code's by a mean 0.004 eV (0.6% of their mean size), and by at most 0.03."], "outcome": "The top is a saddle that was converged on DFT's forces, with a negative curvature along its mode. DFT relaxations from its two sides gave the structures before and after it. Those could stop at 0.05 eV/Å, so either may be a shelf and no true minimum.", "top_above_the_reactants_eV": {"rev-vdW-DF2": 0.51, "r²SCAN+rVV10": 0.56, "optB88-vdW": 0.51, "RPBE": 0.35, "range": "0.21 eV, 44% of their mean size (0.05 eV without RPBE)"}, "top_above_the_free_molecule_eV": {"rev-vdW-DF2": -1.2, "r²SCAN+rVV10": -1.3, "optB88-vdW": -1.18, "RPBE": -0.18, "range": "1.12 eV, 116% of their mean size (0.12 eV without RPBE)", "signs": "agree"}, "reaction_energy_eV": {"rev-vdW-DF2": 0.47, "r²SCAN+rVV10": 0.58, "optB88-vdW": 0.46, "RPBE": 0.24, "range": "0.34 eV, 78% of their mean size (0.12 eV without RPBE)", "signs": "agree"}, "rates": {"about": "By transition-state theory, at kT/h over the highest in free energy of the top and the two sides, with no tunnelling, diffusion or count of equivalent paths. Where two fragments meet, a constant is per site, and is to be multiplied by both coverages. The adsorbate's atoms vibrate harmonically on a rigid slab, with imaginary modes and those under 50 cm⁻¹ raised to that, which understates the entropy of what is loosely bound.", "°C": [200, 300, 400], "forward": {"rev-vdW-DF2_zero_point_change_to_the_top_eV": -0.02, "rev-vdW-DF2_prefactor_over_the_top_at_300_°C_per_s": "7.0e+12", "log10_rate_constant_per_s": {"rev-vdW-DF2": [7.6, 8.5, 9.2], "r²SCAN+rVV10": [7.0, 8.1, 8.8], "optB88-vdW": [7.6, 8.5, 9.2], "RPBE": [9.3, 9.9, 10.4], "range": [2.3, 1.8, 1.6], "range_without_RPBE": [0.6, 0.4, 0.4]}}, "backward": {"rev-vdW-DF2_zero_point_change_to_the_top_eV": 0.0, "rev-vdW-DF2_prefactor_over_the_top_at_300_°C_per_s": "6.3e+11", "log10_rate_constant_per_s": {"rev-vdW-DF2": [11.4, 11.5, 11.5], "r²SCAN+rVV10": [12.0, 11.9, 11.9], "optB88-vdW": [11.3, 11.4, 11.4], "RPBE": [10.7, 10.9, 11.0], "range": [1.3, 1.0, 0.9], "range_without_RPBE": [0.7, 0.5, 0.5]}}, "from_the_gas": {"about": "Of an ideal gas that is trapped at every collision, and then either leaves or takes this step, on 15 sites a nm².", "collisions_per_site_and_s_at_10_Pa": [7400.0, 6700.0, 6200.0], "log10_chance_per_collision": {"rev-vdW-DF2": [0.0, 0.0, 0.0], "r²SCAN+rVV10": [0.0, 0.0, 0.0], "optB88-vdW": [0.0, 0.0, 0.0], "RPBE": [-3.8, -4.0, -4.1], "range": [3.8, 4.0, 4.1], "range_without_RPBE": [0.0, 0.0, 0.0]}}}, "in_rev-vdW-DF2": {"apart": {"Al(C2H5)2Cl*": "Al to 3 Al and 1 Ta; C to 1 Al; Cl to 1 Al", "Al(C2H5)2*": "Al to 4 Al and 1 Ta", "Cl*": "Cl to 2 Al"}, "along_the_path": {"before": {"eV_against_the_top_on_the_structures_mesh": -0.48, "parting_Al1–Cl16_Å": 2.38, "bonded": "Al to 4 Al and 1 Ta; C to 1 Al; Cl to 1 Al"}, "top": {"eV_against_the_top_on_the_structures_mesh": 0.0, "parting_Al1–Cl16_Å": 5.4, "bonded": "Al to 3 Al and 1 Ta; C to 1 Al; Cl to 1 Al"}, "after": {"eV_against_the_top_on_the_structures_mesh": -0.06, "parting_Al1–Cl16_Å": 5.96, "bonded": "Al to 3 Al and 1 Ta; C to 1 Al; Cl to 2 Al"}}, "at_the_top": {"bonds_to_the_slab_Å": {"Al1–Al(s)": [2.62, 2.87, 3.12], "Al1–Ta(s)": [2.68], "C2–Al(s)": [2.19], "Cl16–Al(s)": [2.24]}, "own_bonds_Å": {"Al1–C2": 2.26, "C2–C5": 1.54, "Al1–C9": 1.98, "C9–C12": 1.54}, "bader_charge_e": -1.14, "bader_charges_e": {"Al1": 1.25, "C2": -0.85, "C5": 0.02, "C9": -0.66, "C12": 0.02, "Cl16": -0.84}, "work_function_eV": {"clean": 4.01, "with_it": 4.06}, "d_band_centre_of_the_bonded_atoms_when_clean_eV": 0.47, "largest_move_of_a_slab_atom_Å": 0.19, "wavenumbers_cm-1": "34i 28 47 65 67 87 102 126 141 172 197 213 222 257 267 306 365 491 588 624 870 895 928 930 963 969 1157 1164 1192 1205 1362 1366 1376 1394 1428 1431 1444 1452 2887 2892 2903 2909 2915 2946 2963 2967 2977 2984", "structure_Å": "Al1 0.00 0.00 1.43; C2 1.18 -1.70 2.34; H3 1.50 -0.85 2.99; H4 2.13 -2.26 2.26; C5 0.14 -2.58 3.05; H6 -0.86 -2.12 3.09; H7 0.43 -2.82 4.08; H8 0.02 -3.54 2.51; C9 -0.58 0.88 3.11; H10 -1.60 1.29 2.94; H11 -0.68 0.13 3.91; C12 0.37 2.00 3.54; H13 0.45 2.80 2.77; H14 1.40 1.64 3.72; H15 0.03 2.50 4.46; Cl16 4.63 2.64 2.29; Ta(s) -0.18 0.30 -1.23; Al(s) 1.27 -1.92 0.16; Al(s) -1.59 -1.88 -0.05; Al(s) 1.20 2.48 -0.04; Al(s) 3.90 2.44 0.18"}}, "notes": ["No barrier was sought between the gas and its adsorbed state."], "run_times": ["a search for a fragment's poses with the learned potential PET-MAD (100 atoms): 1,201 s on 16 vCPUs (Intel Xeon).", "a search for a step's saddles with the learned potential PET-MAD (100 atoms): 1,208 s on 16 vCPUs (Intel Xeon).", "rev-vdW-DF2 search for a saddle and its ends in our DFT code, with the learned potential PET-MAD choosing the steps, 2 runs (100 atoms): 257 to 1,540 s each on 16 vCPUs (AMD EPYC, Intel Xeon).", "rev-vdW-DF2 relaxation of a slab in our DFT code (84 atoms): 35 s on 16 vCPUs (AMD EPYC).", "rev-vdW-DF2 single point on a slab in our DFT code, with a search for lower electronic states, 3 runs (84 to 100 atoms): 18 to 258 s each on 16 vCPUs (AMD EPYC).", "r²SCAN+rVV10 single point on a slab in our DFT code, with a search for lower electronic states, 2 runs (84 to 100 atoms): 126 to 157 s each on 16 vCPUs (AMD EPYC).", "optB88-vdW single point on a slab in our DFT code, with a search for lower electronic states, 2 runs (84 to 100 atoms): 29 to 56 s each on 16 vCPUs (AMD EPYC).", "RPBE single point on a slab in our DFT code, with a search for lower electronic states, 2 runs (84 to 100 atoms): 28 to 42 s each on 16 vCPUs (AMD EPYC).", "searches for saddles and their ends with a learned potential, and not DFT (100 atoms): 30 s on one shared H100.", "rev-vdW-DF2 force constants of an adsorbate by finite differences in our DFT code, 3 runs (100 atoms): 518 to 2,936 s each on 16 vCPUs (AMD EPYC, Intel Xeon)."]}